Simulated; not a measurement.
{"formula": "K2ReBr6", "space_group": "C2/m", "property": "effective masses", "method": {"name": "r²SCAN+rVV10 without spin–orbit coupling or phonons, as the bare bands' conductivity masses, averaged over each edge's carriers at 300 K", "program": "The DFT code and BoltzTraP2 26.3.1", "known_error": "We have no test on magnets, whose masses depend strongly on the functional."}, "notes": ["A carrier's mass is the harmonic mean over directions.", "The distance to the next band is the least at one k-point, among the states within 0.1 eV of the edge.", "Spin–orbit coupling on its heavy atoms can change the masses markedly.", "The moments are held in their order, which a real crystal may have lost at 300 K. Another order, even of nearly the same energy, can halve or double a heavy mass.", "Values are capped at 50 mₑ. A heavier mass is only rough, and the interpolation's noise can make it far too light.", "The remaining notes are on the crystal's structure and ground state.", "Without a U, the gap in r²SCAN+rVV10 of a compound with moments on an open d shell can be several times too narrow.", "With spin–orbit coupling a gap in r²SCAN+rVV10 is usually too narrow, so it needn't be nearer the real one than the gap without.", "The magnetic orders were compared without spin–orbit coupling, which is strong on Re, and can change which is lowest.", "r²SCAN+rVV10 can choose the wrong magnetic order, or give one to a crystal that really has none."], "structure": {"cell": {"a": 12.493, "b": 7.272, "c": 7.436, "beta": 126.03}, "sites": [["K", "4i", 0.2483, 0, 0.7467], ["Re", "2a", 0, 0, 0], ["Br", "4i", 0.2455, 0, 0.2988], ["Br", "8j", 0.0291, 0.2435, 0.7913]], "relaxed_in": "r²SCAN+rVV10", "starting_structure": "a calculated one from the Open Quantum Materials Database"}, "values": {"electron_mass_mₑ": 1.7, "electron_masses_by_direction_mₑ": {"along b": 0.97, "along c": 1.4, "normal to the bc plane": "over 50"}, "electron_density_of_states_mass_mₑ": 2.6, "effective_density_of_conduction_states_at_300_K_per_cm3": 1.1e+20, "distance_to_the_next_conduction_band_of_its_spin_eV": 0.15, "hole_mass_mₑ": 2.0, "hole_masses_by_direction_mₑ": {"along b": 1.3, "along c": 1.4, "normal to the bc plane": "over 50"}, "hole_density_of_states_mass_mₑ": 3.1, "effective_density_of_valence_states_at_300_K_per_cm3": 1.4e+20, "distance_to_the_next_valence_band_of_its_spin_eV": 0.1}, "ground_state": {"method": "r²SCAN+rVV10", "program": "dft", "energy_above_hull_meV_per_atom": 0, "magnetic_order": "antiferromagnetic"}, "notes_on_the_results": {"notes": ["Electrons: 0.97 mₑ along b, 1.42 along c and 890 normal to the bc plane, with a harmonic mean of 1.73. Their density-of-states mass, with all bands and valleys, is 2.64 mₑ. At the edge's own wavevector, the next band of its spin lies 0.29 eV higher. Among the states within 0.1 eV of the edge, that vertical distance falls to about 0.15 eV.", "Holes: 1.29 mₑ along b, 1.35 along c and over 220 normal to the bc plane, with a harmonic mean of 1.98. Their density-of-states mass, with all bands and valleys, is 3.08 mₑ. At the edge's own wavevector, the next band of its spin lies 0.31 eV lower. Among the states within 0.1 eV of the edge, that vertical distance falls to about 0.10 eV.", "The magnetic cell is twice as large as the crystal's primitive cell. That folds the bands, so the next band can be the same one, brought from another wavevector."]}, "run_times": {"this_property": ["r²SCAN+rVV10 single point with band energies, 6 runs (18 atoms, 72 k-points, spin-polarised): from 15 s (bands at 1 k-point) to 1.7 min (bands at 320 k-points) on 16 vCPUs (Intel Xeon), summing to 5.8 min.", "BoltzTraP2, band interpolation and Boltzmann transport (18 atoms, 12 bands, 483 irreducible k-points): 5 s on 4 vCPUs (AMD EPYC).", "Together these used 94 vCPU-minutes."]}}